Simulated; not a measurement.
{"formula": "BaCaNb4O12", "space_group": "P4/mmm", "property": "Bader charges", "method": {"name": "r²SCAN, with Bader's analysis of the density", "program": "our DFT code", "known_error": "In our tests on over 100 crystals, our DFT code's and VASP's mean charges of an element differed by 0.01 e in the median, and by about 0.3 e at most, in perchlorates, where our DFT code's match a calculation with all the electrons."}, "notes": ["A Bader charge is not an oxidation state: in a salt it's usually smaller, and in an alloy it also counts how the atoms share the space.", "Our own script averages the atoms' charges, and gives any maximum of the density on a bond between two like atoms of a non-metal or metalloid to those atoms.", "The remaining notes are on the crystal's structure and ground state.", "The gap in r²SCAN is typically 20 to 30% too narrow, by our tests."], "structure": {"cell": {"a": 5.607, "c": 7.923}, "sites": [["Ba", "1a", 0, 0, 0], ["Ca", "1d", 0.5, 0.5, 0.5], ["Nb", "4i", 0, 0.5, 0.2533], ["O", "2e", 0, 0.5, 0.5], ["O", "2f", 0, 0.5, 0], ["O", "8r", 0.253, 0.253, 0.2574]], "relaxed_in": "r²SCAN", "starting_structure": "a calculated one from the Materials Project"}, "values": {"mean_charges_e": {"Ba": 1.59, "Ca": 1.68, "Nb": 2.91, "O": -1.24}, "mean_basin_volumes_Å3": {"Ba": 20.6, "Ca": 12.7, "Nb": 8.8, "O": 14.6}}, "ground_state": {"method": "r²SCAN", "program": "our DFT code", "energy_above_hull_meV_per_atom": 113, "magnetic_order": "none"}, "notes_on_the_results": {"notes": ["The basins leave out 2% of the cell, where the density is under 0.001 electrons per bohr³.", "The remaining notes are on the crystal's structure and ground state.", "The crystal's relaxation began in space group Cmmm with 18 atoms in the primitive cell, and ended within 0.03 Å of the higher symmetry of space group P4/mmm."]}, "run_times": {"this_property": ["Our DFT code, r²SCAN single point with Bader charges (18 atoms, 150 k-points): 22 s on 4 vCPUs (AMD EPYC)."]}}